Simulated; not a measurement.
{"formula": "CaTe2O5", "space_group": "P2_1/c", "property": "point defect", "of": {"defect": "F on O's site", "site": ["O", "4e", 0.4779, 0.6066, 0.0909]}, "method": {"name": "r²SCAN supercell at one k-point, searched from several starting structures in PBEsol, corrected for its size, and set against HSE06's band edges", "program": "VASP 6.6.1, with our DFT code for the band edges and the permittivity, and pydefect 0.10.1 for the correction"}, "notes": ["The remaining notes are on the crystal's structure and ground state.", "The gap in r²SCAN is typically 20 to 30% too narrow, by our tests."], "caution": "Some of these results are doubtful; see the notes after them.", "values": {"host_band_gap_eV": 4.72, "stable_charges": [1, -1], "further_charges_may_be_stable": true, "transition_levels": [{"charges": "+1/-1", "above_valence_band_eV": 3.05, "below_conduction_band_eV": 1.67}], "formation_energy_with_fermi_level_at_valence_band_top_eV": {"+1": -1.64, "0": 1.49, "-1": 4.45}, "formation_energy_with_fermi_level_in_mid_gap_eV": 0.72, "growth_for_these_energies": {"favours_the_defect": "most", "chemical_potentials_from_elements_at_0_K_eV": {"F": -3.3, "O": -1.59}, "in_equilibrium_with": ["elemental Te", "solid TeO₂ from the Materials Project", "solid CaF₂ from the Materials Project"]}, "capture_of_a_carrier": {"charge_before": -1, "captures": "hole", "zero_phonon_line_eV": 2.96, "relaxation_energy_eV": 1.16, "mean_phonon_energy_meV": 47, "huang_rhys_factor": 24.6, "classical_barrier_to_nonradiative_capture_eV": 0.7, "emission_peak_if_radiative_eV": 1.8, "emission_width_at_300_K_eV": 0.65}}, "structure": {"cell": {"a": 9.469, "b": 5.735, "c": 11.093, "beta": 114.76}, "sites": [["Ca", "4e", 0.0221, 0.2012, 0.1396], ["Te", "4e", 0.2612, 0.6809, 0.2215], ["Te", "4e", 0.3492, 0.143, 0.4901], ["O", "4e", 0.1171, 0.6428, 0.5866], ["O", "4e", 0.1391, 0.511, 0.2855], ["O", "4e", 0.2043, 0.522, 0.8453], ["O", "4e", 0.2253, 0.0883, 0.5977], ["O", "4e", 0.4779, 0.6066, 0.0909]], "relaxed_in": "r²SCAN", "starting_structure": "a measured one from the Crystallography Open Database"}, "ground_state": {"method": "r²SCAN", "program": "our DFT code", "energy_above_hull_meV_per_atom": 0, "magnetic_order": "none"}, "notes_on_the_results": {"notes": ["Charges from +1 to −1 were calculated, in a supercell of 64 atoms whose images lie 11.1 Å apart. There, at one mean-value k-point, away from Γ, VASP relaxed 14 defect structures with PBEsol, and then, with r²SCAN, the best at each charge that the defect held. A relaxation stops, often at its first step in the second functional, once it is predicted to gain under 4 meV more in the first or 8 meV in the second, and that gain is counted. One that runs out of steps may have up to 50 meV left. The size correction (after Kumagai and Oba) uses a static permittivity of 8.5 to 19.4 by axis. Of three sites it is on the one that is lowest at a charge of +1, by 0.17 and 0.19 eV in PBEsol. Its other charges were started only there, and on another site its levels may differ. Of the five sites that O has, only three were calculated.", "Aligned by the mean electrostatic potential, HSE06's valence-band top lies 0.56 eV below r²SCAN's, and its conduction-band bottom 0.28 eV above r²SCAN's, whose gap is 3.87 eV with the supercell's settings. These values leave out spin–orbit coupling, which hardly changes the ground state's gap. Unless it is said below, a deep level stays put while those edges move, so its depth changes by that edge's shift.", "The level (+1/−1) takes more than one electron at once, but there the charge 0 lies 0.09 eV higher, so near that a negative U isn't shown.", "At a charge of +1, it has 1 Te at 2.04 Å, where O had 2 Te at 1.91 to 2.18 Å (of which 1 Te is now 2.52 Å away). At a charge of −1, it has 1 Te at 2.11 Å, where O had 2 Te at 1.91 to 2.18 Å (of which 1 Te is now 3.17 Å away), and lies 1.6 Å off the site.", "At a charge of −1 the defect can capture a hole from the valence-band top, which frees 2.96 eV. The atoms then move, by 5.9 amu^½ Å in mass-weighted distance, and give 1.16 eV to phonons, so the emission peaks at 1.80 eV. Of that relaxation, 0.37 eV is the correction for the cell's size, mostly for the ions' polarisation beyond it. The motion and its forces are only those within the cell. By the forces that set off that motion, the phonons' mean energy is 47 meV, and so the Huang–Rhys factor is 25. That makes the band 0.55 eV wide at half its height in the cold, and 0.65 eV at 300 K. The two states' parabolas cross 0.70 eV up, which is the classical barrier to capture without light. Any error in HSE06's gap passes into these energies. This capture is at the level (0/−1), 2.96 eV above the valence-band top and 1.75 eV below the conduction-band bottom. That isn't among the levels above, since the state at a charge of 0 misses being stable by 0.09 eV where it comes nearest. In that state, with one unpaired electron and 58% of the atoms' spin on one Te, it has 1 Te at 2.13 Å, where O had 2 Te at 1.91 to 2.18 Å (of which 1 Te is now 2.87 Å away), and lies 1.0 Å off the site. Stiff modes rule the phonons' mean energy, so the Huang–Rhys factor is a lower bound. The hole is taken from its band's edge, though by this method it first traps itself in this crystal, by 0.78 eV, which would lower the zero-phonon line by as much. In our tests in GaN, this method's emission peaks were 0.15 to 0.9 eV too low.", "F₂ and O₂ are taken as no richer than at 1000 K and 1 bar, and all else is at 0 K. With the Fermi level less than 1.64 eV above the valence-band top, or less than 0.26 eV below the conduction-band bottom, its energy is below zero, so it would form until it had pushed the Fermi level back.", "Only the nearest neighbours are listed, so longer bonds may be left out. HSE06 often makes so wide a gap too narrow, by a few tenths of an eV or, in the widest, by over 2 eV, so levels may lie further from one edge or both than is given, and one just inside the true gap may be missed. The edges' error also passes into the formation energies of charged states, and of those with a shallow or localised carrier."], "on_the_method": {"known_error": "Twenty donors' levels were 0.15 eV from measured ones on average, but the seven deeper than 0.1 eV were 0.4 off and the worst 1.4; formation energies were 0.5 eV off for Schottky and Frenkel pairs, nearly all in halides, and a like calculation of neutral oxygen vacancies was 0.8 eV off."}}, "run_times": {"this_property": ["Our DFT code, r²SCAN single point (32 atoms, 16 k-points): 23 s on 4 vCPUs (Intel Xeon 6975P-C).", "Our DFT code, HSE06 single point with band energies (32 atoms, 12 k-points, bands at 1 k-point): 3.1 min on 16 vCPUs (AMD EPYC).", "Our DFT code, r²SCAN single point with band energies (32 atoms, 45 k-points, bands at 4 k-points): 37 s on 16 vCPUs (Intel Xeon).", "Our DFT code, r²SCAN DFPT Γ-point phonons, permittivity and Born charges with their ground state (32 atoms, 16 k-points, further k-points of its own for the field's response): 2.4 min on 16 vCPUs (Intel Xeon).", "pydefect, finite-size charge corrections, 14 runs: 2 to 3 s each on 4 vCPUs (AMD EPYC), summing to 31 s.", "Its runs, timed or not, include those on the perfect crystal, and any on an element, but not those behind its hull of competing phases."]}}